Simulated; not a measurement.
{"formula": "Ni2CoV3(PO4)6", "space_group": "P1", "property": "orbital make-up of the electronic states", "method": {"name": "r²SCAN+U (U = 2.4 eV on Ni, 2.3 eV on Co and 1 eV on V), with Löwdin's projections of the states", "program": "our DFT code", "known_error": "In our tests on eleven compounds of Cr to Ni, VASP's U, which acts on other orbitals than our DFT code's, gave the d states 1 to 9 points more of the valence edge, in one made the lowest empty state another band's, and moved the d states' centre up by up to 0.4 eV and the anion's p down by up to 0.6 in the five where those were compared, while another choice of orbitals often changes a share by 10 to 60% of itself."}, "notes": ["Our DFT code projects the states on free atoms' orbitals, made orthogonal by Löwdin's method, and our own script averages over energy, so counts and shares are approximate.", "A shell's centre is the mean energy of the middle 80% of its filled states, over all its element's atoms, and its marks are the means around their 10% and 90% points. Its count includes its share of the bonds, so a formally empty shell has one too.", "What a shell has below the lowest energy that is counted, as in the 2s bands of N, O and F, is left out, so its count can be short.", "Energies are from the valence-band top, and states are counted down to −12 eV. A shell may have gaps between its marks, so its centre is a mean and needn't be a level. Weight in a distant band can pull a mark far out, and the centre too.", "The U lowers the filled states of the shell that it acts on and raises the empty ones, so these figures depend on its size.", "The shares of the highest filled and the lowest empty state are means over any states that are degenerate with them. Those within 0.3 eV can differ, since a flatter band nearby can outweigh that state.", "The rest of the states lies in shells that aren't named, such as most elements' outer s, or in no orbital, as between the atoms. Most metals' empty p shells aren't projected on, so their neighbours' counts and shares take in part of that weight.", "The remaining notes are on the crystal's structure and ground state.", "In our tests on oxides, the gap in r²SCAN with a U missed measured ones by 0.5 eV on average, and was about as often too wide as too narrow.", "r²SCAN+U can choose the wrong magnetic order, or give one to a crystal that really has none.", "With a U, an order of the d orbitals can distort a crystal far more than it really does."], "caution": "The crystal's structure or ground state is in some doubt; see the notes after the results.", "structure": {"cell": {"a": 8.324, "b": 8.331, "c": 8.331, "alpha": 61.52, "beta": 61.56, "gamma": 61.49}, "sites": [["Ni", "1a", 0, 0, 0], ["Ni", "1a", 0.4988, 0.4998, 0.5005], ["Co", "1a", 0.858, 0.8622, 0.8628], ["V", "1a", 0.1429, 0.1434, 0.1429], ["V", "1a", 0.3565, 0.3569, 0.3582], ["V", "1a", 0.6447, 0.6456, 0.6447], ["P", "1a", 0.0467, 0.4572, 0.7543], ["P", "1a", 0.2531, 0.9576, 0.5434], ["P", "1a", 0.4565, 0.7532, 0.0481], ["P", "1a", 0.5424, 0.2553, 0.9577], ["P", "1a", 0.7541, 0.0462, 0.4562], ["P", "1a", 0.9562, 0.5428, 0.2551], ["O", "1a", 0.0206, 0.6112, 0.8143], ["O", "1a", 0.0571, 0.2568, 0.9154], ["O", "1a", 0.0968, 0.96, 0.736], ["O", "1a", 0.1105, 0.4829, 0.3416], ["O", "1a", 0.186, 0.9985, 0.3804], ["O", "1a", 0.2464, 0.4276, 0.5919], ["O", "1a", 0.2566, 0.9149, 0.0572], ["O", "1a", 0.3404, 0.1112, 0.4836], ["O", "1a", 0.3808, 0.1869, 0.9975], ["O", "1a", 0.4133, 0.7575, 0.5577], ["O", "1a", 0.4274, 0.5907, 0.2474], ["O", "1a", 0.4822, 0.3414, 0.1121], ["O", "1a", 0.5001, 0.6891, 0.8809], ["O", "1a", 0.556, 0.4157, 0.7579], ["O", "1a", 0.591, 0.2454, 0.4291], ["O", "1a", 0.6096, 0.8137, 0.024], ["O", "1a", 0.6888, 0.8798, 0.4986], ["O", "1a", 0.7362, 0.1, 0.9586], ["O", "1a", 0.7564, 0.5563, 0.4157], ["O", "1a", 0.8159, 0.0178, 0.6101], ["O", "1a", 0.8802, 0.4995, 0.6895], ["O", "1a", 0.9148, 0.0567, 0.2562], ["O", "1a", 0.9566, 0.7368, 0.1002], ["O", "1a", 0.9967, 0.3813, 0.1865]], "relaxed_in": "r²SCAN+U (U = 2.4 eV on Ni, 2.3 eV on Co and 1 eV on V)", "starting_structure": "a calculated one from the Materials Project"}, "values": {"filled_shells": {"Ni 3d": {"electrons_per_atom": 8.2, "centre_eV": -4.23, "lower_mark_eV": -6.8, "upper_mark_eV": -2.7}, "Co 3d": {"electrons_per_atom": 7.1, "centre_eV": -2.22, "lower_mark_eV": -5.7, "upper_mark_eV": -0.1}, "V 3d": {"electrons_per_atom": 2.9, "centre_eV": -4.28, "lower_mark_eV": -8.4, "upper_mark_eV": -0.7}, "P 3p": {"electrons_per_atom": 1.0, "centre_eV": -6.7, "lower_mark_eV": -8.2, "upper_mark_eV": -3.6}, "O 2p": {"electrons_per_atom": 5.0, "centre_eV": -4.52, "lower_mark_eV": -8.3, "upper_mark_eV": -2.0}}, "shares_within_0.3_eV_of_the_valence_band_top_percent": {"Co 3d": 81, "O 2p": 14, "V 3d": 2, "P 3p": 1, "the rest": 2}, "shares_within_0.3_eV_of_the_conduction_band_bottom_percent": {"V 3d": 74, "O 2p": 21, "P 3p": 1, "the rest": 3}, "shares_of_the_highest_filled_state_percent": {"Co 3d": 78, "O 2p": 18, "V 3d": 2, "P 3p": 1, "the rest": 2}, "shares_of_the_lowest_empty_state_percent": {"V 3d": 76, "O 2p": 18, "P 3p": 2, "the rest": 3}, "other_spins_edge_below_the_valence_band_top_eV": 0.59, "other_spins_edge_above_the_conduction_band_bottom_eV": 0.0, "top_and_bottom_have_opposite_spins": true}, "ground_state": {"method": "r²SCAN+U", "program": "our DFT code", "energy_above_hull_meV_per_atom": 37, "magnetic_order": "ferrimagnetic", "kind_of_order_is_decided_in_this_method": false}, "notes_on_the_results": {"notes": ["The remaining notes are on the crystal's structure and ground state.", "The crystal's structure is within 0.1 Å of space group R3.", "The crystal's relaxation began in space group R3 with 36 atoms in the primitive cell, and didn't keep that symmetry.", "The magnetic order is undecided, since the lowest states are too close to rank with confidence.", "The electrons with a U may settle in several states, and this is the lowest that a search found in this cell."]}, "run_times": {"this_property": ["Our DFT code, r²SCAN+U single point with density of states (36 atoms, 5×5×5 k-mesh, 8×8×8 k-mesh for the density of states, spin-polarised): 12 min on 16 vCPUs (AMD EPYC)."]}}